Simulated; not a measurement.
{"formula": "KCaNpCl6", "space_group": "P-31c", "property": "magnetic ground state among collinear orders", "method": {"name": "r²SCAN+rVV10", "program": "dft", "known_error": "On compounds of Ce, Yb and the actinides in our tests, it told rightly whether a magnet has a net moment or is an antiferromagnet in 29 of 41, and gave moments to 30 of 43 that have no magnetic order."}, "notes": ["The moments are spins alone, and a site's is that within a sphere whose radius is about 0.4 of its atom's shortest bond.", "The values with spin–orbit coupling rest on a further run, with no atom moved and the spins started along c. All the others leave it out. A small change in an actinide's spin doesn't show that the coupling matters little.", "A partly filled 5f shell has several states in r²SCAN, and a calculation can end in one that is up to 0.1 eV per atom above the lowest, with another gap and another ranking of the magnetic orders.", "The moments on neptunium are the spins alone, without the orbital moment, which opposes the spin and is usually as large or larger. The real moments on neptunium, and their order, may be quite different, or they may vanish.", "r²SCAN puts the filled 5f levels of neptunium too high and the empty ones too low, so the real gap may be much wider than r²SCAN's, as it was by 1.5 to 2 eV in our tests of three dioxides."], "caution": "Some of these results are doubtful; see the notes after them.", "structure": {"cell": {"a": 7.168, "c": 12.716}, "sites": [["K", "2b", 0, 0, 0], ["Ca", "2c", "1/3", "2/3", 0.25], ["Np", "2d", "2/3", "1/3", 0.25], ["Cl", "12i", -0.0023, 0.3642, 0.6312]], "relaxed_in": "r²SCAN+rVV10", "starting_structure": "a calculated one from the Alexandria database"}, "values": {"magnetic_order": "antiferromagnetic", "kind_of_order_is_decided_in_this_method": false, "net_moment_μB_per_formula_unit": 0.0, "site_moments_μB": {"Np": [3.69, -3.69]}, "with_spin_orbit": {"sizes_of_spin_moments_μB": {"Np": 3.55}}, "without_it_on_the_same_k_points": {"sizes_of_spin_moments_μB": {"Np": 3.69}}, "list_of_orders": [{"order": "the ground state's order (spins opposed in 2/3 of the Np–Np pairs at 7.20 Å and 2/3 at 7.55 Å)", "energy_meV_per_magnetic_atom": -550}, {"order": "spins opposed in 2/3 of the Np–Np pairs at 7.20 Å and half at 7.55 Å", "energy_meV_per_magnetic_atom": -549}, {"order": "spins opposed in 2/3 of the Np–Np pairs at 7.20 Å and 1/3 at 7.55 Å", "energy_meV_per_magnetic_atom": -549}, {"order": "spins opposed in none of the Np–Np pairs at 7.20 Å and all at 7.55 Å", "energy_meV_per_magnetic_atom": -548}, {"order": "parallel spins", "energy_meV_per_magnetic_atom": 0}]}, "ground_state": {"method": "r²SCAN+rVV10", "program": "dft", "energy_above_hull_meV_per_atom": 62}, "notes_on_the_results": {"notes": ["By their coarse meshes of k-points, the list's energies can be several meV off.", "The magnetic order is undecided, since the states that were compared may fill their orbitals differently. The values are for the one that ends lowest. Spins are opposed in 2/3 of the Np–Np pairs at 7.17 Å and in 2/3 at 7.59 Å. The spins form alternating (110) layers, 3.6 Å apart. With its spins parallel, the net moment is 4.00 μB per formula unit, which counts the spin outside the spheres too.", "This is the lowest state found from six collinear starts. The list's distances and energies, per Np, are from rougher runs with fewer k-points, on the structure relaxed from parallel spins. With the two compared states relaxed and with the full k-points, this state lies 58 meV per Np below parallel spins. The list leaves out further states, from −548 up.", "Started afresh as the opposed orders were, parallel spins lie at −548 meV per Np too, with another filling of the orbitals. So the differences from parallel spins in the list aren't couplings of the spins, and the order is in doubt.", "In its magnetic order, a distortion strains the crystal by up to 0.8% and shifts atoms by up to 0.03 Å, which is averaged out in the structure that is given."]}}